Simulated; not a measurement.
{"material": "amorphous Sr₀.₆Be₀.₄O₁ on GaN", "family": "amorphous insulators on GaN and silicon carbide", "design": {"channel": "GaN", "host": "Sr", "guest": "Be", "share": 0.4, "nitrogen": 0}, "what": "one periodic stack of amorphous Sr₀.₆Be₀.₄O₁ and GaN(0001), with two interfaces", "formula": "Be24Ga120Sr36H18N120O69", "method": "Quenched from the melt with the learned potential PET-MAD, and partly relaxed in r²SCAN with the channel's inner planes held. The barriers use this stack's line-up, HSE06 edges for the channel, and dielectric-dependent PBE0 edges for the vibrating glass. The channel is two mirrored halves, whose backs are capped with hydrogen and face each other across a gap.", "check_against_measurements": {"summary": "Barriers for holes were compared with 18 photoemission values from three groups, mostly of simple oxides on GaN. A change of insulator within one group's values was 0.63 eV off, against 1.03 eV for predicting no change, but among the metal oxides alone it was hardly better than predicting no change. Barriers for electrons failed the same check (1.6 eV off, no better than no change), and oxynitrides, the interface's own dipole and the other properties are unchecked.", "properties": {"barrier for holes": {"bar": "missed, with an error in a change of 0.63 eV, where 0.5 was allowed and predicting no change gives 1.03", "least_change_taken_as_resolved": "0.65 eV"}}, "failed": {"barrier for electrons": "an error in a change of 1.63 eV, against a bar of 0.50 and 1.60 for predicting no change"}}, "caveats": ["The hybrid's gaps of these glasses can miss those of real films by about 2 eV either way. Silica's is 9.9 eV against a measured 8.9 (Afanas'ev and Stesmans, 2000), and MgO's barriers on GaN are 2.3 eV for holes and 0.1 for electrons, against a measured 1.2 and 2.8 (Supardan and colleagues, 2019)."], "caution": "Some of these results are doubtful; see the notes after them.", "quench_ps": 13.8, "barriers_ev": {"electrons": 0.967, "holes": 1.391}, "r2scan_gap_at_one_k_point_ev": 2.354, "largest_force_left_ev_angstrom": 0.058, "structure_from_learned_potential": {"lattice_angstrom": [[9.567, 5.524, 0.0], [-9.567, 5.524, 0.0], [0.0, 0.0, 49.777]], "sites_fractional": [["Ga", 0.9957, 0.5008, 0.5651], ["Ga", 0.166, 0.8411, 0.566], ["Ga", 0.9982, 0.0028, 0.5649], ["Ga", 0.176, 0.3394, 0.5623], ["Ga", 0.3376, 0.6665, 0.5644], ["Ga", 0.334, 0.1733, 0.5521], ["Ga", 0.5021, 0.5085, 0.5635], ["Ga", 0.6767, 0.8438, 0.564], ["Ga", 0.5052, 0.0075, 0.5668], ["Ga", 0.6633, 0.3331, 0.5655], ["Ga", 0.827, 0.6601, 0.5641], ["Ga", 0.8396, 0.1724, 0.565], ["N", 0.1682, 0.6717, 0.5531], ["N", 0.3364, 0.0044, 0.551], ["N", 0.1629, 0.1658, 0.5491], ["N", 0.3388, 0.5064, 0.5489], ["N", 0.503, 0.8392, 0.5525], ["N", 0.5026, 0.3411, 0.5497], ["N", 0.6692, 0.6731, 0.5507], ["N", 0.8384, 0.0084, 0.5497], ["N", 0.6701, 0.1711, 0.552], ["N", 0.8295, 0.4966, 0.5505], ["N", 0.9958, 0.8324, 0.5522], ["N", 0.0066, 0.3401, 0.5517], ["Ga", 0.1667, 0.6667, 0.5128], ["Ga", 0.334, 0.9965, 0.511], ["Ga", 0.1622, 0.166, 0.5099], ["Ga", 0.3344, 0.5014, 0.5108], ["Ga", 0.5008, 0.834, 0.5126], ["Ga", 0.5046, 0.3382, 0.5102], ["Ga", 0.6676, 0.6684, 0.5117], ["Ga", 0.8337, 0.0012, 0.5115], ["Ga", 0.6673, 0.1671, 0.5126], ["Ga", 0.8332, 0.4996, 0.5118], ["Ga", 0.9992, 0.8331, 0.5125], ["Ga", 0.9999, 0.3341, 0.5122], ["N", 0.0, 0.5, 0.4986], ["N", 0.1667, 0.8333, 0.4986], ["N", 0.0, 0.0, 0.4986], ["N", 0.1667, 0.3333, 0.4986], ["N", 0.3333, 0.6667, 0.4986], ["N", 0.3333, 0.1667, 0.4986], ["N", 0.5, 0.5, 0.4986], ["N", 0.6667, 0.8333, 0.4986], ["N", 0.5, 0.0, 0.4986], ["N", 0.6667, 0.3333, 0.4986], ["N", 0.8333, 0.6667, 0.4986], ["N", 0.8333, 0.1667, 0.4986], ["Ga", 0.0, 0.5, 0.4593], ["Ga", 0.1667, 0.8333, 0.4593], ["Ga", 0.0, 0.0, 0.4593], ["Ga", 0.1667, 0.3333, 0.4593], ["Ga", 0.3333, 0.6667, 0.4593], ["Ga", 0.3333, 0.1667, 0.4593], ["Ga", 0.5, 0.5, 0.4593], ["Ga", 0.6667, 0.8333, 0.4593], ["Ga", 0.5, 0.0, 0.4593], ["Ga", 0.6667, 0.3333, 0.4593], ["Ga", 0.8333, 0.6667, 0.4593], ["Ga", 0.8333, 0.1667, 0.4593], ["N", 0.1667, 0.6667, 0.4465], ["N", 0.3333, 1.0, 0.4465], ["N", 0.1667, 0.1667, 0.4465], ["N", 0.3333, 0.5, 0.4465], ["N", 0.5, 0.8333, 0.4465], ["N", 0.5, 0.3333, 0.4465], ["N", 0.6667, 0.6667, 0.4465], ["N", 0.8333, 1.0, 0.4465], ["N", 0.6667, 0.1667, 0.4465], ["N", 0.8333, 0.5, 0.4465], ["N", 0.0, 0.8333, 0.4465], ["N", 1.0, 0.3333, 0.4465], ["Ga", 0.1667, 0.6667, 0.4071], ["Ga", 0.3333, 1.0, 0.4071], ["Ga", 0.1667, 0.1667, 0.4071], ["Ga", 0.3333, 0.5, 0.4071], ["Ga", 0.5, 0.8333, 0.4071], ["Ga", 0.5, 0.3333, 0.4071], ["Ga", 0.6667, 0.6667, 0.4071], ["Ga", 0.8333, 1.0, 0.4071], ["Ga", 0.6667, 0.1667, 0.4071], ["Ga", 0.8333, 0.5, 0.4071], ["Ga", 0.0, 0.8333, 0.4071], ["Ga", 1.0, 0.3333, 0.4071], ["N", 0.0, 0.5, 0.3943], ["N", 0.1667, 0.8333, 0.3943], ["N", 0.0, 0.0, 0.3943], ["N", 0.1667, 0.3333, 0.3943], ["N", 0.3333, 0.6667, 0.3943], ["N", 0.3333, 0.1667, 0.3943], ["N", 0.5, 0.5, 0.3943], ["N", 0.6667, 0.8333, 0.3943], ["N", 0.5, 0.0, 0.3943], ["N", 0.6667, 0.3333, 0.3943], ["N", 0.8333, 0.6667, 0.3943], ["N", 0.8333, 0.1667, 0.3943], ["Ga", 0.0, 0.5, 0.355], ["Ga", 0.1667, 0.8333, 0.355], ["Ga", 0.0, 0.0, 0.355], ["Ga", 0.1667, 0.3333, 0.355], ["Ga", 0.3333, 0.6667, 0.355], ["Ga", 0.3333, 0.1667, 0.355], ["Ga", 0.5, 0.5, 0.355], ["Ga", 0.6667, 0.8333, 0.355], ["Ga", 0.5, 0.0, 0.355], ["Ga", 0.6667, 0.3333, 0.355], ["Ga", 0.8333, 0.6667, 0.355], ["Ga", 0.8333, 0.1667, 0.355], ["N", 0.1667, 0.6667, 0.3421], ["N", 0.3333, 1.0, 0.3421], ["N", 0.1667, 0.1667, 0.3421], ["N", 0.3333, 0.5, 0.3421], ["N", 0.5, 0.8333, 0.3421], ["N", 0.5, 0.3333, 0.3421], ["N", 0.6667, 0.6667, 0.3421], ["N", 0.8333, 1.0, 0.3421], ["N", 0.6667, 0.1667, 0.3421], ["N", 0.8333, 0.5, 0.3421], ["N", 0.0, 0.8333, 0.3421], ["N", 1.0, 0.3333, 0.3421], ["H", 0.3333, 1.0, 0.3216], ["H", 0.1667, 0.1667, 0.3216], ["H", 0.3333, 0.5, 0.3216], ["H", 0.5, 0.8333, 0.3216], ["H", 0.6667, 0.6667, 0.3216], ["H", 0.6667, 0.1667, 0.3216], ["H", 0.8333, 0.5, 0.3216], ["H", 0.0, 0.8333, 0.3216], ["H", 1.0, 0.3333, 0.3216], ["Ga", 0.9919, 0.4997, 0.9979], ["Ga", 0.1723, 0.831, 0.9982], ["Ga", 0.0078, 0.0063, 0.9961], ["Ga", 0.169, 0.3389, 0.0011], ["Ga", 0.3296, 0.6612, 0.0002], ["Ga", 0.3397, 0.1693, 0.9999], ["Ga", 0.4945, 0.4962, 0.001], ["Ga", 0.6693, 0.8359, 0.9962], ["Ga", 0.5011, 0.0038, 0.0097], ["Ga", 0.6676, 0.3394, 0.0013], ["Ga", 0.835, 0.6706, 0.0001], ["Ga", 0.8406, 0.1683, 0.9995], ["N", 0.1629, 0.6615, 0.0124], ["N", 0.3319, 0.9999, 0.0142], ["N", 0.1716, 0.1704, 0.0119], ["N", 0.3331, 0.5011, 0.0148], ["N", 0.5008, 0.8341, 0.0121], ["N", 0.5013, 0.3343, 0.0143], ["N", 0.6646, 0.6688, 0.0117], ["N", 0.8364, 0.999, 0.0114], ["N", 0.672, 0.1707, 0.0124], ["N", 0.8325, 0.5034, 0.0138], ["N", 0.0059, 0.8381, 0.0112], ["N", 0.9998, 0.3375, 0.013], ["Ga", 0.1654, 0.6655, 0.0515], ["Ga", 0.3298, 0.9996, 0.0533], ["Ga", 0.1665, 0.1666, 0.0514], ["Ga", 0.3332, 0.4996, 0.0529], ["Ga", 0.5005, 0.83, 0.0525], ["Ga", 0.4998, 0.3335, 0.0527], ["Ga", 0.6667, 0.6672, 0.0513], ["Ga", 0.8342, 0.9991, 0.0509], ["Ga", 0.6707, 0.1703, 0.053], ["Ga", 0.8346, 0.5014, 0.0524], ["Ga", 0.001, 0.8347, 0.0509], ["Ga", 0.0005, 0.335, 0.0519], ["N", 0.0, 0.5, 0.065], ["N", 0.1667, 0.8333, 0.065], ["N", 0.0, 0.0, 0.065], ["N", 0.1667, 0.3333, 0.065], ["N", 0.3333, 0.6667, 0.065], ["N", 0.3333, 0.1667, 0.065], ["N", 0.5, 0.5, 0.065], ["N", 0.6667, 0.8333, 0.065], ["N", 0.5, 0.0, 0.065], ["N", 0.6667, 0.3333, 0.065], ["N", 0.8333, 0.6667, 0.065], ["N", 0.8333, 0.1667, 0.065], ["Ga", 0.0, 0.5, 0.1044], ["Ga", 0.1667, 0.8333, 0.1044], ["Ga", 0.0, 0.0, 0.1044], ["Ga", 0.1667, 0.3333, 0.1044], ["Ga", 0.3333, 0.6667, 0.1044], ["Ga", 0.3333, 0.1667, 0.1044], ["Ga", 0.5, 0.5, 0.1044], ["Ga", 0.6667, 0.8333, 0.1044], ["Ga", 0.5, 0.0, 0.1044], ["Ga", 0.6667, 0.3333, 0.1044], ["Ga", 0.8333, 0.6667, 0.1044], ["Ga", 0.8333, 0.1667, 0.1044], ["N", 0.1667, 0.6667, 0.1172], ["N", 0.3333, 1.0, 0.1172], ["N", 0.1667, 0.1667, 0.1172], ["N", 0.3333, 0.5, 0.1172], ["N", 0.5, 0.8333, 0.1172], ["N", 0.5, 0.3333, 0.1172], ["N", 0.6667, 0.6667, 0.1172], ["N", 0.8333, 1.0, 0.1172], ["N", 0.6667, 0.1667, 0.1172], ["N", 0.8333, 0.5, 0.1172], ["N", 0.0, 0.8333, 0.1172], ["N", 1.0, 0.3333, 0.1172], ["Ga", 0.1667, 0.6667, 0.1565], ["Ga", 0.3333, 1.0, 0.1565], ["Ga", 0.1667, 0.1667, 0.1565], ["Ga", 0.3333, 0.5, 0.1565], ["Ga", 0.5, 0.8333, 0.1565], ["Ga", 0.5, 0.3333, 0.1565], ["Ga", 0.6667, 0.6667, 0.1565], ["Ga", 0.8333, 1.0, 0.1565], ["Ga", 0.6667, 0.1667, 0.1565], ["Ga", 0.8333, 0.5, 0.1565], ["Ga", 0.0, 0.8333, 0.1565], ["Ga", 1.0, 0.3333, 0.1565], ["N", 0.0, 0.5, 0.1694], ["N", 0.1667, 0.8333, 0.1694], ["N", 0.0, 0.0, 0.1694], ["N", 0.1667, 0.3333, 0.1694], ["N", 0.3333, 0.6667, 0.1694], ["N", 0.3333, 0.1667, 0.1694], ["N", 0.5, 0.5, 0.1694], ["N", 0.6667, 0.8333, 0.1694], ["N", 0.5, 0.0, 0.1694], ["N", 0.6667, 0.3333, 0.1694], ["N", 0.8333, 0.6667, 0.1694], ["N", 0.8333, 0.1667, 0.1694], ["Ga", 0.0, 0.5, 0.2087], ["Ga", 0.1667, 0.8333, 0.2087], ["Ga", 0.0, 0.0, 0.2087], ["Ga", 0.1667, 0.3333, 0.2087], ["Ga", 0.3333, 0.6667, 0.2087], ["Ga", 0.3333, 0.1667, 0.2087], ["Ga", 0.5, 0.5, 0.2087], ["Ga", 0.6667, 0.8333, 0.2087], ["Ga", 0.5, 0.0, 0.2087], ["Ga", 0.6667, 0.3333, 0.2087], ["Ga", 0.8333, 0.6667, 0.2087], ["Ga", 0.8333, 0.1667, 0.2087], ["N", 0.1667, 0.6667, 0.2216], ["N", 0.3333, 1.0, 0.2216], ["N", 0.1667, 0.1667, 0.2216], ["N", 0.3333, 0.5, 0.2216], ["N", 0.5, 0.8333, 0.2216], ["N", 0.5, 0.3333, 0.2216], ["N", 0.6667, 0.6667, 0.2216], ["N", 0.8333, 1.0, 0.2216], ["N", 0.6667, 0.1667, 0.2216], ["N", 0.8333, 0.5, 0.2216], ["N", 0.0, 0.8333, 0.2216], ["N", 1.0, 0.3333, 0.2216], ["H", 0.3333, 1.0, 0.2421], ["H", 0.1667, 0.1667, 0.2421], ["H", 0.3333, 0.5, 0.2421], ["H", 0.5, 0.8333, 0.2421], ["H", 0.6667, 0.6667, 0.2421], ["H", 0.6667, 0.1667, 0.2421], ["H", 0.8333, 0.5, 0.2421], ["H", 0.0, 0.8333, 0.2421], ["H", 1.0, 0.3333, 0.2421], ["O", 0.5145, 0.5176, 0.6007], ["Sr", 0.7129, 0.8894, 0.6853], ["O", 0.9952, 0.0267, 0.6011], ["Be", 0.4216, 0.4362, 0.7695], ["O", 0.6016, 0.828, 0.7961], ["O", 0.3549, 0.4702, 0.6424], ["O", 0.5534, 0.5565, 0.7878], ["O", 0.3117, 0.798, 0.6633], ["Sr", 0.6326, 0.1533, 0.7109], ["O", 0.6884, 0.1732, 0.7814], ["O", 0.8496, 0.0789, 0.874], ["Sr", 0.0757, 0.2688, 0.8781], ["Be", 0.0076, 0.0981, 0.8213], ["Sr", 0.143, 0.8875, 0.6687], ["Sr", 0.1982, 0.0288, 0.8454], ["Sr", 0.6903, 0.7613, 0.8386], ["O", 0.5955, 0.4596, 0.6437], ["Sr", 0.3443, 0.7299, 0.7515], ["O", 0.915, 0.8299, 0.6908], ["O", 0.6714, 0.3666, 0.8757], ["O", 0.3359, 0.8038, 0.9084], ["O", 0.338, 0.6031, 0.7924], ["Sr", 0.784, 0.9559, 0.7576], ["O", 0.4505, 0.464, 0.9652], ["Sr", 0.4771, 0.0825, 0.8815], ["Sr", 0.8586, 0.623, 0.8771], ["O", 0.3456, 0.6333, 0.6009], ["Be", 0.2508, 0.4355, 0.7268], ["O", 0.3479, 0.649, 0.9639], ["Sr", 0.4037, 0.3224, 0.6773], ["O", 0.4424, 0.6381, 0.8491], ["Be", 0.624, 0.4664, 0.6116], ["O", 0.1682, 0.365, 0.9639], ["O", 0.3594, 0.5135, 0.9207], ["O", 0.8639, 0.0332, 0.6454], ["O", 0.9458, 0.9636, 0.8401], ["O", 0.1619, 0.4899, 0.7401], ["Sr", 0.956, 0.3602, 0.712], ["Be", 0.4978, 0.6696, 0.7929], ["O", 0.1771, 0.8738, 0.6021], ["Be", 0.3445, 0.5112, 0.9525], ["Sr", 0.5302, 0.8484, 0.6258], ["O", 0.0132, 0.3117, 0.921], ["Be", 0.6358, 0.3827, 0.9047], ["Sr", 0.131, 0.3494, 0.7832], ["Sr", 0.3629, 0.799, 0.8285], ["O", 0.9701, 0.506, 0.6018], ["Sr", 0.632, 0.628, 0.9379], ["O", 0.0642, 0.0558, 0.8928], ["Be", 0.8109, 0.512, 0.9529], ["Sr", 0.7517, 0.5684, 0.7476], ["O", 0.5098, 0.2677, 0.9196], ["Sr", 0.717, 0.2156, 0.6348], ["O", 0.3927, 0.4774, 0.7418], ["Be", 0.2979, 0.0012, 0.7203], ["O", 0.6524, 0.5121, 0.8342], ["O", 0.1436, 0.9787, 0.7179], ["Sr", 0.3414, 0.1139, 0.6131], ["Be", 0.5913, 0.3661, 0.8502], ["O", 0.2131, 0.3648, 0.699], ["Sr", 0.851, 0.0101, 0.9277], ["Sr", 0.4581, 0.1556, 0.7893], ["O", 0.9452, 0.4915, 0.9613], ["Be", 0.5174, 0.2747, 0.9509], ["Sr", 0.4814, 0.7235, 0.8915], ["Be", 0.2182, 0.7926, 0.8898], ["O", 0.0676, 0.6998, 0.8999], ["Be", 0.9179, 0.9724, 0.8736], ["O", 0.6163, 0.3261, 0.6013], ["O", 0.9508, 0.0916, 0.7925], ["Sr", 0.1793, 0.6837, 0.6224], ["Be", 0.4257, 0.9413, 0.675], ["O", 0.5148, 0.7269, 0.7192], ["Be", 0.7366, 0.32, 0.7702], ["O", 0.8718, 0.1881, 0.9631], ["O", 0.7975, 0.3764, 0.7423], ["O", 0.3551, 0.9917, 0.7472], ["O", 0.8548, 0.1708, 0.6018], ["Sr", 0.3651, 0.62, 0.6779], ["Be", 0.9016, 0.5828, 0.6154], ["O", 0.9107, 0.8253, 0.7469], ["O", 0.6657, 0.356, 0.9642], ["Sr", 0.1392, 0.983, 0.7696], ["Sr", 0.1533, 0.5854, 0.932], ["Be", 0.9806, 0.8639, 0.7191], ["O", 0.779, 0.3358, 0.6797], ["O", 0.3245, 0.2955, 0.7822], ["O", 0.8453, 0.0998, 0.717], ["O", 0.9595, 0.6598, 0.6425], ["O", 0.7202, 0.8809, 0.5998], ["Sr", 0.0442, 0.1101, 0.6911], ["Be", 0.0193, 0.2931, 0.9513], ["Sr", 0.8525, 0.8106, 0.6297], ["O", 0.7886, 0.8088, 0.8869], ["O", 0.2122, 0.8269, 0.963], ["O", 0.6464, 0.0384, 0.9085], ["O", 0.6001, 0.5306, 0.7098], ["Be", 0.6964, 0.0276, 0.8794], ["O", 0.6807, 0.4092, 0.7858], ["Be", 0.5248, 0.5538, 0.6402], ["O", 0.3805, 0.0277, 0.6935], ["Sr", 0.7819, 0.2759, 0.9283], ["Sr", 0.7755, 0.5516, 0.6766], ["O", 0.5874, 0.9682, 0.8561], ["Sr", 0.0432, 0.8363, 0.9366], ["Sr", 0.4562, 0.8931, 0.948], ["O", 0.2603, 0.9469, 0.8058], ["Sr", 0.7383, 0.0721, 0.8174], ["O", 0.5953, 0.7015, 0.6531], ["O", 0.2158, 0.1253, 0.6544], ["Be", 0.3562, 0.4897, 0.6096], ["O", 0.662, 0.8439, 0.9593], ["O", 0.2425, 0.3462, 0.5959], ["Sr", 0.0943, 0.2331, 0.6304], ["O", 0.7609, 0.5014, 0.9206], ["O", 0.4987, 0.0225, 0.6034], ["Be", 0.8493, 0.0307, 0.6112], ["O", 0.4489, 0.2405, 0.8429], ["Sr", 0.2503, 0.2335, 0.9343], ["Be", 0.5148, 0.5871, 0.723], ["Sr", 0.3742, 0.4164, 0.829], ["O", 0.0338, 0.0259, 0.9595], ["O", 0.8311, 0.658, 0.9632], ["O", 0.382, 0.1671, 0.9645], ["O", 0.2648, 0.8792, 0.8643], ["O", 0.1251, 0.2436, 0.8313], ["O", 0.579, 0.0009, 0.6687], ["Be", 0.638, 0.4913, 0.8034], ["O", 0.7904, 0.6076, 0.6007]]}, "structure_after_r2scan": {"lattice_angstrom": [[9.567, 5.524, 0.0], [-9.567, 5.524, 0.0], [0.0, 0.0, 49.777]], "sites_fractional": [["Ga", 0.993, 0.4974, 0.5646], ["Ga", 0.1652, 0.8365, 0.5662], ["Ga", 0.996, 0.9988, 0.565], ["Ga", 0.1727, 0.3366, 0.562], ["Ga", 0.3354, 0.6629, 0.5642], ["Ga", 0.333, 0.1717, 0.5525], ["Ga", 0.5001, 0.5053, 0.5635], ["Ga", 0.6745, 0.8409, 0.5641], ["Ga", 0.505, 0.0045, 0.5669], ["Ga", 0.6623, 0.3304, 0.5653], ["Ga", 0.8248, 0.6568, 0.564], ["Ga", 0.8384, 0.1692, 0.5651], ["N", 0.1666, 0.668, 0.5528], ["N", 0.3356, 0.0028, 0.5514], ["N", 0.1612, 0.1628, 0.5493], ["N", 0.3371, 0.5031, 0.5488], ["N", 0.5012, 0.836, 0.5525], ["N", 0.5016, 0.3392, 0.5496], ["N", 0.6671, 0.6704, 0.5508], ["N", 0.8368, 0.0051, 0.5498], ["N", 0.6694, 0.1684, 0.5519], ["N", 0.8275, 0.4943, 0.5502], ["N", 0.9952, 0.8292, 0.5524], ["N", 0.0037, 0.3369, 0.5514], ["Ga", 0.1665, 0.6663, 0.5128], ["Ga", 0.3339, 0.9964, 0.5113], ["Ga", 0.1621, 0.1656, 0.5101], ["Ga", 0.3344, 0.5011, 0.5108], ["Ga", 0.5005, 0.8337, 0.5127], ["Ga", 0.5043, 0.3379, 0.5104], ["Ga", 0.6673, 0.6681, 0.5118], ["Ga", 0.8336, 0.0009, 0.5116], ["Ga", 0.6674, 0.1668, 0.5126], ["Ga", 0.8328, 0.4993, 0.5116], ["Ga", 0.9989, 0.8326, 0.5127], ["Ga", 0.9994, 0.3337, 0.5121], ["N", 0.0, 0.5, 0.4986], ["N", 0.1667, 0.8333, 0.4986], ["N", 0.0, 0.0, 0.4986], ["N", 0.1667, 0.3333, 0.4986], ["N", 0.3333, 0.6667, 0.4986], ["N", 0.3333, 0.1667, 0.4986], ["N", 0.5, 0.5, 0.4986], ["N", 0.6667, 0.8333, 0.4986], ["N", 0.5, 0.0, 0.4986], ["N", 0.6667, 0.3333, 0.4986], ["N", 0.8333, 0.6667, 0.4986], ["N", 0.8333, 0.1667, 0.4986], ["Ga", 0.0, 0.5, 0.4593], ["Ga", 0.1667, 0.8333, 0.4593], ["Ga", 0.0, 0.0, 0.4593], ["Ga", 0.1667, 0.3333, 0.4593], ["Ga", 0.3333, 0.6667, 0.4593], ["Ga", 0.3333, 0.1667, 0.4593], ["Ga", 0.5, 0.5, 0.4593], ["Ga", 0.6667, 0.8333, 0.4593], ["Ga", 0.5, 0.0, 0.4593], ["Ga", 0.6667, 0.3333, 0.4593], ["Ga", 0.8333, 0.6667, 0.4593], ["Ga", 0.8333, 0.1667, 0.4593], ["N", 0.1667, 0.6667, 0.4465], ["N", 0.3333, 1.0, 0.4465], ["N", 0.1667, 0.1667, 0.4465], ["N", 0.3333, 0.5, 0.4465], ["N", 0.5, 0.8333, 0.4465], ["N", 0.5, 0.3333, 0.4465], ["N", 0.6667, 0.6667, 0.4465], ["N", 0.8333, 1.0, 0.4465], ["N", 0.6667, 0.1667, 0.4465], ["N", 0.8333, 0.5, 0.4465], ["N", 0.0, 0.8333, 0.4465], ["N", 1.0, 0.3333, 0.4465], ["Ga", 0.1667, 0.6667, 0.4071], ["Ga", 0.3333, 1.0, 0.4071], ["Ga", 0.1667, 0.1667, 0.4071], ["Ga", 0.3333, 0.5, 0.4071], ["Ga", 0.5, 0.8333, 0.4071], ["Ga", 0.5, 0.3333, 0.4071], ["Ga", 0.6667, 0.6667, 0.4071], ["Ga", 0.8333, 1.0, 0.4071], ["Ga", 0.6667, 0.1667, 0.4071], ["Ga", 0.8333, 0.5, 0.4071], ["Ga", 0.0, 0.8333, 0.4071], ["Ga", 1.0, 0.3333, 0.4071], ["N", 0.0, 0.5, 0.3943], ["N", 0.1667, 0.8333, 0.3943], ["N", 0.0, 0.0, 0.3943], ["N", 0.1667, 0.3333, 0.3943], ["N", 0.3333, 0.6667, 0.3943], ["N", 0.3333, 0.1667, 0.3943], ["N", 0.5, 0.5, 0.3943], ["N", 0.6667, 0.8333, 0.3943], ["N", 0.5, 0.0, 0.3943], ["N", 0.6667, 0.3333, 0.3943], ["N", 0.8333, 0.6667, 0.3943], ["N", 0.8333, 0.1667, 0.3943], ["Ga", 0.0, 0.5, 0.355], ["Ga", 0.1667, 0.8333, 0.355], ["Ga", 0.0, 0.0, 0.355], ["Ga", 0.1667, 0.3333, 0.355], ["Ga", 0.3333, 0.6667, 0.355], ["Ga", 0.3333, 0.1667, 0.355], ["Ga", 0.5, 0.5, 0.355], ["Ga", 0.6667, 0.8333, 0.355], ["Ga", 0.5, 0.0, 0.355], ["Ga", 0.6667, 0.3333, 0.355], ["Ga", 0.8333, 0.6667, 0.355], ["Ga", 0.8333, 0.1667, 0.355], ["N", 0.1667, 0.6667, 0.3421], ["N", 0.3333, 1.0, 0.3421], ["N", 0.1667, 0.1667, 0.3421], ["N", 0.3333, 0.5, 0.3421], ["N", 0.5, 0.8333, 0.3421], ["N", 0.5, 0.3333, 0.3421], ["N", 0.6667, 0.6667, 0.3421], ["N", 0.8333, 1.0, 0.3421], ["N", 0.6667, 0.1667, 0.3421], ["N", 0.8333, 0.5, 0.3421], ["N", 0.0, 0.8333, 0.3421], ["N", 1.0, 0.3333, 0.3421], ["H", 0.3333, 1.0, 0.3216], ["H", 0.1667, 0.1667, 0.3216], ["H", 0.3333, 0.5, 0.3216], ["H", 0.5, 0.8333, 0.3216], ["H", 0.6667, 0.6667, 0.3216], ["H", 0.6667, 0.1667, 0.3216], ["H", 0.8333, 0.5, 0.3216], ["H", 0.0, 0.8333, 0.3216], ["H", 1.0, 0.3333, 0.3216], ["Ga", 0.99, 0.4956, 0.9977], ["Ga", 0.1703, 0.8277, 0.9979], ["Ga", 0.0064, 0.0017, 0.9962], ["Ga", 0.1677, 0.3356, 0.001], ["Ga", 0.3283, 0.6574, 0.0001], ["Ga", 0.3382, 0.1657, 0.0004], ["Ga", 0.4935, 0.4928, 0.0008], ["Ga", 0.6681, 0.8323, 0.9964], ["Ga", 0.4996, 0.0011, 0.0098], ["Ga", 0.6661, 0.3358, 0.0014], ["Ga", 0.8336, 0.6667, 0.9997], ["Ga", 0.8397, 0.1648, 0.9998], ["N", 0.1617, 0.6585, 0.0122], ["N", 0.3301, 0.9962, 0.0143], ["N", 0.1698, 0.1672, 0.0119], ["N", 0.3323, 0.4979, 0.0147], ["N", 0.4995, 0.8314, 0.012], ["N", 0.5005, 0.3315, 0.0144], ["N", 0.6639, 0.6654, 0.0116], ["N", 0.8355, 0.9957, 0.0115], ["N", 0.6711, 0.1678, 0.0125], ["N", 0.8316, 0.5003, 0.0137], ["N", 0.0042, 0.8341, 0.0112], ["N", 0.9991, 0.3348, 0.013], ["Ga", 0.165, 0.665, 0.0513], ["Ga", 0.3294, 0.9992, 0.0533], ["Ga", 0.1662, 0.1663, 0.0514], ["Ga", 0.333, 0.4992, 0.0528], ["Ga", 0.5003, 0.8295, 0.0524], ["Ga", 0.4998, 0.3336, 0.0527], ["Ga", 0.6666, 0.6665, 0.0512], ["Ga", 0.8342, 0.9986, 0.051], ["Ga", 0.6706, 0.17, 0.053], ["Ga", 0.8344, 0.5012, 0.0522], ["Ga", 0.0007, 0.8341, 0.0508], ["Ga", 0.0006, 0.335, 0.0518], ["N", 0.0, 0.5, 0.065], ["N", 0.1667, 0.8333, 0.065], ["N", 0.0, 0.0, 0.065], ["N", 0.1667, 0.3333, 0.065], ["N", 0.3333, 0.6667, 0.065], ["N", 0.3333, 0.1667, 0.065], ["N", 0.5, 0.5, 0.065], ["N", 0.6667, 0.8333, 0.065], ["N", 0.5, 0.0, 0.065], ["N", 0.6667, 0.3333, 0.065], ["N", 0.8333, 0.6667, 0.065], ["N", 0.8333, 0.1667, 0.065], ["Ga", 0.0, 0.5, 0.1044], ["Ga", 0.1667, 0.8333, 0.1044], ["Ga", 0.0, 0.0, 0.1044], ["Ga", 0.1667, 0.3333, 0.1044], ["Ga", 0.3333, 0.6667, 0.1044], ["Ga", 0.3333, 0.1667, 0.1044], ["Ga", 0.5, 0.5, 0.1044], ["Ga", 0.6667, 0.8333, 0.1044], ["Ga", 0.5, 0.0, 0.1044], ["Ga", 0.6667, 0.3333, 0.1044], ["Ga", 0.8333, 0.6667, 0.1044], ["Ga", 0.8333, 0.1667, 0.1044], ["N", 0.1667, 0.6667, 0.1172], ["N", 0.3333, 1.0, 0.1172], ["N", 0.1667, 0.1667, 0.1172], ["N", 0.3333, 0.5, 0.1172], ["N", 0.5, 0.8333, 0.1172], ["N", 0.5, 0.3333, 0.1172], ["N", 0.6667, 0.6667, 0.1172], ["N", 0.8333, 1.0, 0.1172], ["N", 0.6667, 0.1667, 0.1172], ["N", 0.8333, 0.5, 0.1172], ["N", 0.0, 0.8333, 0.1172], ["N", 1.0, 0.3333, 0.1172], ["Ga", 0.1667, 0.6667, 0.1565], ["Ga", 0.3333, 1.0, 0.1565], ["Ga", 0.1667, 0.1667, 0.1565], ["Ga", 0.3333, 0.5, 0.1565], ["Ga", 0.5, 0.8333, 0.1565], ["Ga", 0.5, 0.3333, 0.1565], ["Ga", 0.6667, 0.6667, 0.1565], ["Ga", 0.8333, 1.0, 0.1565], ["Ga", 0.6667, 0.1667, 0.1565], ["Ga", 0.8333, 0.5, 0.1565], ["Ga", 0.0, 0.8333, 0.1565], ["Ga", 1.0, 0.3333, 0.1565], ["N", 0.0, 0.5, 0.1694], ["N", 0.1667, 0.8333, 0.1694], ["N", 0.0, 0.0, 0.1694], ["N", 0.1667, 0.3333, 0.1694], ["N", 0.3333, 0.6667, 0.1694], ["N", 0.3333, 0.1667, 0.1694], ["N", 0.5, 0.5, 0.1694], ["N", 0.6667, 0.8333, 0.1694], ["N", 0.5, 0.0, 0.1694], ["N", 0.6667, 0.3333, 0.1694], ["N", 0.8333, 0.6667, 0.1694], ["N", 0.8333, 0.1667, 0.1694], ["Ga", 0.0, 0.5, 0.2087], ["Ga", 0.1667, 0.8333, 0.2087], ["Ga", 0.0, 0.0, 0.2087], ["Ga", 0.1667, 0.3333, 0.2087], ["Ga", 0.3333, 0.6667, 0.2087], ["Ga", 0.3333, 0.1667, 0.2087], ["Ga", 0.5, 0.5, 0.2087], ["Ga", 0.6667, 0.8333, 0.2087], ["Ga", 0.5, 0.0, 0.2087], ["Ga", 0.6667, 0.3333, 0.2087], ["Ga", 0.8333, 0.6667, 0.2087], ["Ga", 0.8333, 0.1667, 0.2087], ["N", 0.1667, 0.6667, 0.2216], ["N", 0.3333, 1.0, 0.2216], ["N", 0.1667, 0.1667, 0.2216], ["N", 0.3333, 0.5, 0.2216], ["N", 0.5, 0.8333, 0.2216], ["N", 0.5, 0.3333, 0.2216], ["N", 0.6667, 0.6667, 0.2216], ["N", 0.8333, 1.0, 0.2216], ["N", 0.6667, 0.1667, 0.2216], ["N", 0.8333, 0.5, 0.2216], ["N", 0.0, 0.8333, 0.2216], ["N", 1.0, 0.3333, 0.2216], ["H", 0.3333, 1.0, 0.2421], ["H", 0.1667, 0.1667, 0.2421], ["H", 0.3333, 0.5, 0.2421], ["H", 0.5, 0.8333, 0.2421], ["H", 0.6667, 0.6667, 0.2421], ["H", 0.6667, 0.1667, 0.2421], ["H", 0.8333, 0.5, 0.2421], ["H", 0.0, 0.8333, 0.2421], ["H", 1.0, 0.3333, 0.2421], ["O", 0.5064, 0.5072, 0.6009], ["Sr", 0.7009, 0.8689, 0.6865], ["O", 0.9897, 0.0153, 0.6014], ["Be", 0.412, 0.412, 0.7706], ["O", 0.5928, 0.8039, 0.7972], ["O", 0.3447, 0.4602, 0.6423], ["O", 0.5431, 0.5325, 0.7888], ["O", 0.3009, 0.7796, 0.6642], ["Sr", 0.6229, 0.1344, 0.7112], ["O", 0.6827, 0.1503, 0.7835], ["O", 0.8402, 0.0559, 0.8753], ["Sr", 0.0654, 0.2439, 0.8782], ["Be", 0.9998, 0.0756, 0.8211], ["Sr", 0.1342, 0.8728, 0.6682], ["Sr", 0.186, 0.0009, 0.845], ["Sr", 0.6819, 0.7351, 0.8387], ["O", 0.5833, 0.4429, 0.6437], ["Sr", 0.3322, 0.711, 0.7527], ["O", 0.9049, 0.8156, 0.69], ["O", 0.6632, 0.3428, 0.8764], ["O", 0.329, 0.7944, 0.9087], ["O", 0.3282, 0.5801, 0.7928], ["Sr", 0.7719, 0.9313, 0.7582], ["O", 0.4502, 0.4592, 0.9651], ["Sr", 0.4653, 0.0605, 0.8824], ["Sr", 0.8486, 0.6008, 0.8773], ["O", 0.3419, 0.6278, 0.6007], ["Be", 0.2427, 0.4155, 0.7273], ["O", 0.3435, 0.6406, 0.9639], ["Sr", 0.3955, 0.3051, 0.6784], ["O", 0.4353, 0.6164, 0.8495], ["Be", 0.6142, 0.4541, 0.6117], ["O", 0.1651, 0.3561, 0.9639], ["O", 0.3553, 0.5042, 0.9208], ["O", 0.8574, 0.0242, 0.6457], ["O", 0.9343, 0.9437, 0.8404], ["O", 0.1546, 0.4716, 0.7403], ["Sr", 0.9454, 0.3378, 0.7135], ["Be", 0.488, 0.6453, 0.7935], ["O", 0.1816, 0.8635, 0.6025], ["Be", 0.3441, 0.5042, 0.9525], ["Sr", 0.523, 0.8369, 0.6263], ["O", 0.0088, 0.2945, 0.9211], ["Be", 0.6274, 0.3655, 0.905], ["Sr", 0.1222, 0.3258, 0.7835], ["Sr", 0.3572, 0.7771, 0.8284], ["O", 0.9628, 0.4988, 0.601], ["Sr", 0.6312, 0.621, 0.9371], ["O", 0.0548, 0.0298, 0.8933], ["Be", 0.8059, 0.5011, 0.9529], ["Sr", 0.7401, 0.5427, 0.748], ["O", 0.5014, 0.2525, 0.92], ["Sr", 0.7139, 0.2016, 0.6348], ["O", 0.3826, 0.4514, 0.7426], ["Be", 0.2887, 0.9831, 0.72], ["O", 0.6421, 0.4859, 0.835], ["O", 0.1328, 0.9562, 0.7177], ["Sr", 0.342, 0.1038, 0.6134], ["Be", 0.5818, 0.3406, 0.8508], ["O", 0.2047, 0.3453, 0.6993], ["Sr", 0.8454, 0.9989, 0.9286], ["Sr", 0.4475, 0.13, 0.7898], ["O", 0.9414, 0.4823, 0.9611], ["Be", 0.5139, 0.264, 0.9512], ["Sr", 0.4738, 0.7113, 0.8914], ["Be", 0.2096, 0.7727, 0.8895], ["O", 0.0592, 0.6765, 0.8992], ["Be", 0.9067, 0.948, 0.8744], ["O", 0.6122, 0.3181, 0.6009], ["O", 0.9485, 0.0657, 0.7917], ["Sr", 0.1691, 0.6654, 0.6231], ["Be", 0.4155, 0.9239, 0.6756], ["O", 0.5038, 0.7053, 0.7206], ["Be", 0.7265, 0.2945, 0.7716], ["O", 0.8684, 0.1791, 0.9634], ["O", 0.783, 0.3485, 0.7432], ["O", 0.3483, 0.9735, 0.7468], ["O", 0.8556, 0.1653, 0.6017], ["Sr", 0.3549, 0.603, 0.679], ["Be", 0.8935, 0.5744, 0.6147], ["O", 0.8978, 0.7993, 0.7461], ["O", 0.6626, 0.3467, 0.9642], ["Sr", 0.1257, 0.9607, 0.7693], ["Sr", 0.1488, 0.571, 0.932], ["Be", 0.9694, 0.8436, 0.7185], ["O", 0.7733, 0.3205, 0.6801], ["O", 0.3159, 0.2713, 0.7834], ["O", 0.8348, 0.078, 0.7176], ["O", 0.9503, 0.6491, 0.642], ["O", 0.7141, 0.8757, 0.6], ["Sr", 0.0323, 0.0917, 0.6906], ["Be", 0.0159, 0.2805, 0.9515], ["Sr", 0.8387, 0.798, 0.6304], ["O", 0.7802, 0.786, 0.8872], ["O", 0.2076, 0.8228, 0.9626], ["O", 0.6406, 0.0258, 0.9094], ["O", 0.5894, 0.5109, 0.7099], ["Be", 0.6881, 0.0097, 0.8806], ["O", 0.6699, 0.3843, 0.7865], ["Be", 0.5138, 0.5385, 0.6404], ["O", 0.3714, 0.0144, 0.693], ["Sr", 0.7793, 0.2657, 0.9282], ["Sr", 0.7669, 0.5359, 0.6762], ["O", 0.5785, 0.9463, 0.8575], ["Sr", 0.0386, 0.8267, 0.9348], ["Sr", 0.4508, 0.8848, 0.9482], ["O", 0.2465, 0.9201, 0.8051], ["Sr", 0.7341, 0.0478, 0.819], ["O", 0.5873, 0.687, 0.6532], ["O", 0.2093, 0.1118, 0.6543], ["Be", 0.348, 0.483, 0.6094], ["O", 0.6584, 0.8349, 0.9595], ["O", 0.232, 0.3428, 0.5959], ["Sr", 0.0921, 0.2239, 0.6308], ["O", 0.7525, 0.4862, 0.9205], ["O", 0.5023, 0.0176, 0.6036], ["Be", 0.8464, 0.0232, 0.6114], ["O", 0.438, 0.2147, 0.8437], ["Sr", 0.2471, 0.2227, 0.9347], ["Be", 0.5039, 0.5652, 0.7242], ["Sr", 0.3633, 0.3921, 0.8302], ["O", 0.031, 0.0164, 0.9596], ["O", 0.8279, 0.6488, 0.9628], ["O", 0.3786, 0.1598, 0.9651], ["O", 0.2559, 0.8543, 0.8635], ["O", 0.1106, 0.2241, 0.8312], ["O", 0.569, 0.9811, 0.6697], ["Be", 0.6268, 0.4661, 0.8041], ["O", 0.7833, 0.6007, 0.6003]]}, "definitions": "The barrier for holes is the channel's valence edge less the insulator's, and that for electrons is the insulator's conduction edge less the channel's. By our own rule, the glass's valence edge passes over one filled level for every 20 anions, which in oxides usually puts it 0.2 to 0.7 eV under the highest, and with nitrogen can put it further. Its conduction edge passes over up to as many empty levels that are spread over fewer than ten atoms.", "notes_on_the_results": {"known_limit": "Against 12 measured cases on GaN and SiC, ten of this method's conduction edges were within about 0.8 eV, as often high as low. MgO's was about 3 eV too low, and that of an oxide of Al and Ti 1.5 eV too high. So a change in the barrier for electrons between insulators was no better than predicting none. "}, "run_times": ["r²SCAN and HSE06 on the channel's crystal (4 atoms): 11 s on 16 vCPUs (Intel Xeon).", "melt, quench and vibrations of the glass with PET-MAD, 6 runs (116 atoms): 2,767 to 3,716 s each on 4 vCPUs (AMD EPYC).", "r²SCAN relaxation of the glass in the DFT code, 6 runs (116 atoms): 220 to 583 s each on 16 vCPUs (AMD EPYC, Intel Xeon).", "levels of the glass in the DFT code, once with HSE06 and twice with dielectric-dependent PBE0, 6 runs (116 atoms): 228 to 408 s each on 16 vCPUs (AMD EPYC, Intel Xeon).", "melt and quench of the insulator on the channel with PET-MAD, 10 runs (297 atoms): 1,052 to 1,552 s each on 16 vCPUs (AMD EPYC, Intel Xeon).", "r²SCAN relaxation of the stack in the DFT code, 10 runs (387 atoms): 393 to 773 s each on 16 vCPUs (AMD EPYC, Intel Xeon)."]}